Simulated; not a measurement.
{"formula": "PbTe2", "space_group": "Pa-3", "property": "Seebeck coefficient against doping and temperature", "of": {"carriers": "holes"}, "method": {"name": "Boltzmann equation at a constant relaxation time, on r²SCAN's bands with spin–orbit coupling and without rVV10", "program": "The DFT code and BoltzTraP2 26.3.1", "known_error": "In our tests on six undoped semimetals at 300 K, it had the wrong sign in four, and missed the measured coefficients by 9 to 177 μV/K. In later tests with the DFT code on ScAs and WSi₂, whose bands overlap by over 1 eV, it had the right signs, and missed their small coefficients by up to 7 μV/K. In our tests on 18 doped crystals with gaps under 1 eV in r²SCAN, it missed 76 measured coefficients by 24 μV/K in the median, and nine in ten by under 100."}, "notes": ["BoltzTraP2 interpolated the bands from 81 k-points that symmetry leaves distinct, and misses further points near the edges by about 2 meV.", "Each mass is that of one parabolic band with as many holes and the same conductivity or Seebeck coefficient. Those are of the holes alone, and count the undoped crystal's own among them.", "While one sign of carrier conducts, the coefficient depends on how the relaxation time changes with energy, and not on its length. The second set of values has scattering in proportion to the density of states, which in doped crystals missed measurements by more, nearly always falling short, and sometimes had the wrong sign.", "Doping only moves the Fermi level in the static crystal's bands, which is crude at 10²¹ per cm³. Phonon drag and polarons are left out, and whether the crystal can be so doped or so heated isn't calculated.", "The remaining notes are on the crystal's structure and ground state.", "Without spin–orbit coupling, the gap in r²SCAN+rVV10 of a compound of Pb, Bi or Po can be far wider than the real one, as it is in PbTe and Bi₂Te₃.", "With spin–orbit coupling a gap in r²SCAN+rVV10 is usually too narrow, so it needn't be nearer the real one than the gap without."], "caution": "Some of these results are doubtful; see the notes after them.", "values": {"net_doping_per_cm3": [1e+18, 1e+19, 1e+20, 1e+21], "seebeck_coefficient_microvolt_per_K": {"300 K": [16, 105, 45, null], "600 K": [33, 62, 86, null], "900 K": [56, 65, 104, null]}, "seebeck_coefficient_with_scattering_by_density_of_states_microvolt_per_K": {"300 K": [40, 57, 14, null], "600 K": [71, 68, 30, null], "900 K": [70, 67, 43, null]}, "conductivity_over_relaxation_time_1e18_per_ohm_m_s": {"300 K": [0.67, 1.3, 9.5, null], "600 K": [2.8, 3.0, 9.2, null], "900 K": [5.9, 6.1, 9.9, null]}, "undoped_seebeck_coefficient_microvolt_per_K": {"300 K": -10, "600 K": 30, "900 K": 55}, "undoped_seebeck_coefficient_with_scattering_by_density_of_states_microvolt_per_K": {"300 K": 35, "600 K": 71, "900 K": 70}, "undoped_conductivity_over_relaxation_time_1e18_per_ohm_m_s": {"300 K": 0.65, "600 K": 2.8, "900 K": 5.9}, "undoped_carriers_of_each_sign_per_cm3": {"300 K": 3.6e+18, "600 K": 2e+19, "900 K": 5.1e+19}, "fermi_level_below_the_valence_band_top_eV": {"300 K": [0.03, 0.07, 0.28, null], "600 K": [0.09, 0.1, 0.26, null], "900 K": [0.14, 0.15, 0.25, null]}, "conductivity_mass_in_electron_masses": {"300 K": [0.23, 0.24, 0.3, null], "600 K": [0.27, 0.27, 0.31, null], "900 K": [0.3, 0.31, 0.33, null]}, "seebeck_mass_in_electron_masses": {"300 K": [0.22, 0.23, 0.33, null], "600 K": [0.27, 0.28, 0.33, null], "900 K": [0.32, 0.33, 0.36, null]}, "highest_power_factor_over_relaxation_time_1e10_W_per_m_K2_s": {"300 K": 2.0, "600 K": 7.0, "900 K": 15}, "doping_at_that_power_factor_per_cm3": {"300 K": 5e+19, "600 K": 4e+20, "900 K": 4e+20}, "seebeck_coefficient_at_that_power_factor_microvolt_per_K": {"300 K": 62, "600 K": 52, "900 K": 75}, "with_a_coefficient_of_at_least_100_microvolt_per_K": {"highest_power_factor_over_relaxation_time_1e10_W_per_m_K2_s": {"300 K": 1.7, "600 K": 5.8, "900 K": 13}, "doping_at_that_power_factor_per_cm3": {"300 K": 1e+19, "600 K": 6e+19, "900 K": 1e+20}, "seebeck_coefficient_at_that_power_factor_microvolt_per_K": {"300 K": 101, "600 K": 100, "900 K": 100}}, "gap_of_these_bands_eV": 0.0}, "structure": {"cell": {"a": 7.683}, "sites": [["Pb", "4a", 0, 0, 0], ["Te", "8c", 0.3964, 0.3964, 0.3964]], "relaxed_in": "r²SCAN+rVV10", "starting_structure": "a calculated one from the Alexandria database"}, "ground_state": {"method": "r²SCAN+rVV10", "program": "dft", "energy_above_hull_meV_per_atom": 69, "magnetic_order": "none"}, "notes_on_the_results": {"notes": ["The undoped crystal's own electrons and holes change the coefficient by 10 μV/K or more up to 10¹⁹ per cm³ at 300 K, up to 10¹⁹ at 600 K and up to 10²⁰ at 900 K, and the second set's often at heavier doping and lower temperature too. Those values hang on the gap, and on giving electrons and holes the same relaxation time. r²SCAN can close a real gap. HSE06 gives these bands no gap.", "The bands have next to no gap or overlap, against a gap of 0.38 eV without spin–orbit coupling. A narrow gap or an overlap can change much with the method, and these results with it.", "Within 0.3 eV of their top, the valence bands have maxima at Γ (one valley) and at Γ (one valley, 0.13 eV lower).", "The undoped values hang on the gap, and the coefficient above all on the assumption that electrons and holes have the same relaxation time. At 300 K the two sets disagree even in its sign, so the bands alone don't settle it.", "A null Seebeck coefficient at one doping is where the Fermi level would lie over 0.5 eV beyond the gap, which wasn't calculated.", "The highest power factor is sought among the dopings of 10¹⁷ to 10²¹ per cm³ that give the coefficient the carriers' own sign, and leave the Fermi level within 0.5 eV of the gap. At 600 and 900 K it is still rising at one of those limits. At 300, 600 and 900 K its coefficient is under 100 μV/K in size, so the carriers' own conduction of heat would leave a poor thermoelectric.", "The remaining notes are on the crystal's structure and ground state.", "Another structure of this formula, one built by analogy with a form of PbSe₂, in space group I4/mcm, lies 19 meV per atom below the crystal.", "Spin–orbit coupling takes the ground state's density of states at the Fermi level from 0.00 to 0.04 per eV per atom."]}, "run_times": {"this_property": ["r²SCAN single point, 2 runs (12 atoms): 8 s (3×3×3 k-mesh) and 11 s (5×5×5 k-mesh) on 4 vCPUs (AMD EPYC).", "r²SCAN single point with band energies, 2 runs (12 atoms, 54 k-points): 12 s (bands at 9 k-points) and 23 s (bands at 32 k-points) on 4 vCPUs (AMD EPYC).", "r²SCAN+SOC single point with band energies, 4 runs (12 atoms, 54 k-points): from 16 s (bands at 11 k-points) to 3.2 min (bands at 89 k-points) on 16 vCPUs (Intel Xeon), summing to 4.1 min.", "BoltzTraP2, band interpolation and Boltzmann transport (12 atoms, 10 bands, 81 irreducible k-points): 4 s on 4 vCPUs (Intel Xeon).", "BoltzTraP2, band interpolation and search for valleys (12 atoms, 10 bands, 81 irreducible k-points): 3 s on 4 vCPUs (Intel Xeon).", "Together these used 70 vCPU-minutes."]}}